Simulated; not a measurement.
{"formula": "SrTa2O6", "space_group": "C2/m", "property": "relaxed structure and formation energy", "method": {"name": "r²SCAN", "program": "dft", "known_error": "On oxides and halides in our tests, it missed measured formation enthalpies by 0.07 eV per atom and volumes by 1% on average. Its competing phases and elements may have used one too. Put on one zero, their energies agreed within 0.13 meV per atom in nine of ten, but about one magnetic run in fifty ended in another state."}, "notes": ["A learned potential took the relaxation's first steps, and DFT finished it. No distortion of lower symmetry was looked for, except any that an order of spins or orbitals brings, so the crystal may be unstable against one.", "The values with spin–orbit coupling rest on a further run, with no atom moved. All the others leave it out.", "The hull is built from a list of measured and predicted phases of these elements, in the same method. Most of those were relaxed by a learned potential and then loosely by DFT, which in a few left the potential's cell as it was.", "In our tests the cohesive energies of 22 transition metals missed by 0.4 eV per atom on average, and a compound carries its elements' errors in proportion.", "A label such as O1 counts that element's sites, in the structure's order.", "The formation energy is relative to fcc Sr (ferromagnetic in r²SCAN, unlike the real metal; the moments lower that metal by about 8 meV per Sr atom), bcc Ta and O₂ molecules.", "In a wide-gap oxide of Ti, V, Nb, Ta, Mo or W, the gap in r²SCAN is typically 0 to 15% below the measured edge of absorption, by our tests."], "values": {"formation_energy_eV_per_atom": -3.242, "energy_above_hull_meV_per_atom": 54, "cohesive_energy_eV_per_atom": 7.1, "band_gap_eV": 4.7, "gap_is_direct": true, "least_direct_gap_eV": 4.7, "density_g_per_cm3": 6.85, "volume_Å3_per_atom": 14.7, "magnetic_order": "none", "formation_energy_with_spin_orbit_eV_per_atom": -3.238, "band_gap_with_spin_orbit_eV": 4.69, "least_direct_gap_with_spin_orbit_eV": 4.69, "dimensions_of_bonding": 3, "is_polar": false, "nearest_neighbours_Å": {"Ta–O": 1.82, "Sr–O": 2.51}, "neighbours": {"Sr": "6 O (2 at 2.51 and 4 at 2.52 Å) [SrO₆ octahedron, angles 80 to 100°]", "Ta": "6 O at 1.82 to 2.22 Å [TaO₆ octahedron, uneven bonds, angles 74 to 104°]", "O1": "2 Ta at 1.86 and 2.22 Å (103° apart) and 1 Sr at 2.51 Å", "O2": "3 Ta (2 at 2.01 and 1 at 2.20 Å)", "O3": "1 Ta at 1.82 Å and 2 Sr at 2.52 Å"}, "shortest_distances_of_other_pairs_Å": {"Ta–Ta": 3.2, "Sr–Ta": 3.83, "Sr–Sr": 3.86}, "lowest_mixture_of_other_formulas": [{"formula": "SrTa4O11", "space_group": "P6_322", "share_of_atoms": 0.593, "formation_energy_eV_per_atom": -3.221, "structure_is_from": "the Materials Project"}, {"formula": "Sr2Ta2O7", "space_group": "Cmcm", "share_of_atoms": 0.407, "formation_energy_eV_per_atom": -3.331, "structure_is_from": "the Materials Project"}], "energy_above_that_mixture_meV_per_atom": 24}, "measured": ["Measured on SrTa2O6 (orthorhombic, Pnma): band gap 4.4 eV.", "Measured on SrTa2O6 (phase not stated): band gap 4.4 eV (powder).", "Measured on SrTa2O6 (Pnma): volume 13.12 Å³/atom (diffraction)."], "structure": {"cell": {"a": 9.982, "b": 3.864, "c": 7.558, "beta": 114.86}, "sites": [["Sr", "2a", 0, 0, 0], ["Ta", "4i", 0.1762, 0, 0.6171], ["O", "4i", 0.0129, 0, 0.6752], ["O", "4i", 0.3005, 0, 0.4363], ["O", "4i", 0.3258, 0, 0.8604]], "relaxed_in": "r²SCAN", "before_relaxation": {"source": "a calculated one from the Alexandria database", "space_group": "C2/m", "cell": {"a": 10.126, "b": 3.897, "c": 7.639, "beta": 115.18}, "sites": [["Sr", "2a", 0, 0, 0], ["Ta", "4i", 0.1763, 0, 0.6163], ["O", "4i", 0.0148, 0, 0.6762], ["O", "4i", 0.3004, 0, 0.4366], ["O", "4i", 0.3268, 0, 0.8599]]}}, "notes_on_the_results": {"notes": ["Through its 6 O, Sr shares edges with 2 Sr, and corners with 8 Ta. Through its 6 O, Ta shares edges with 3 Ta, and corners with 4 Sr and 2 Ta (Ta–O–Ta 149°).", "The crystal lies 54 meV per atom above another structure of this formula, a measured one (COD 1534928) in space group Pnma. That structure has a formation energy of −3.296 eV per atom and 13.2 Å³ per atom, and is listed with 36 atoms in its primitive cell. On its own mesh of k-points, that structure's gap is 3.8 eV in r²SCAN.", "No moments survive from a start with parallel spins.", "The band gap is direct, at the zone-boundary point k = (1, 0, 0). Here k is in the reciprocal axes of the conventional cell."]}, "run_times": {"relaxation_and_ground_state": ["The learned potential PET-MAD, first guess at the structure, which DFT may not use (9 atoms): 11 s on 4 vCPUs (AMD EPYC).", "r²SCAN single point, 3 runs (9 atoms): from 6 s (50 k-points) to 11 s (288 k-points) on 4 vCPUs (AMD EPYC), summing to 25 s.", "r²SCAN relaxation (9 atoms, 72 k-points, 6 steps): 11 s on 4 vCPUs (AMD EPYC).", "r²SCAN single point with band energies, 2 runs (9 atoms, 72 k-points): 6 s (bands at 5 k-points) and 14 s (bands at 142 k-points) on 4 vCPUs (AMD EPYC).", "r²SCAN+SOC single point with band energies (9 atoms, 50 k-points, bands at 10 k-points): 12 s on 4 vCPUs (AMD EPYC).", "Together these used 5.3 vCPU-minutes."]}}